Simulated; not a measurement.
{"formula": "LiMg(NH3)2(BH4)3", "space_group": "P6_3/m", "property": "orbital make-up of the electronic states", "method": {"name": "r²SCAN, with Löwdin's projections of the states", "program": "our DFT code", "known_error": "In our tests on 61 crystals, our DFT code and VASP agreed within 0.05 eV on a centre and 1 point on a share nine times in ten, but another choice of orbitals often changes a share by 10 to 60% of itself, and typically moves a centre by 0.1 eV, or by 0.3 for an early metal's d and 0.7 for a metal's p."}, "notes": ["Our DFT code projects the states on free atoms' orbitals, made orthogonal by Löwdin's method, and our own script averages over energy, so counts and shares are approximate.", "A shell's centre is the mean energy of the middle 80% of its filled states, over all its element's atoms, and its marks are the means around their 10% and 90% points. Its count includes its share of the bonds, so a formally empty shell has one too.", "What a shell has below the lowest energy that is counted, as in the 2s bands of N, O and F, is left out, so its count can be short.", "Energies are from the valence-band top, and states are counted down to −12 eV. A shell may have gaps between its marks, so its centre is a mean and needn't be a level. Weight in a distant band can pull a mark far out, and the centre too.", "The shares of the highest filled and the lowest empty state are means over any states that are degenerate with them. Those within 0.3 eV can differ, since a flatter band nearby can outweigh that state.", "The remaining notes are on the crystal's structure and ground state.", "The gap in r²SCAN is typically 20 to 30% too narrow, by our tests."], "caution": "Some of these results are doubtful; see the notes after them.", "values": {"filled_shells": {"B 2p": {"electrons_per_atom": 2.8, "centre_eV": -0.93, "lower_mark_eV": -2.1, "upper_mark_eV": -0.2}, "N 2p": {"electrons_per_atom": 4.4, "centre_eV": -3.82, "lower_mark_eV": -5.5, "upper_mark_eV": -0.8}, "H 1s": {"electrons_per_atom": 0.8, "centre_eV": -2.77, "lower_mark_eV": -6.6, "upper_mark_eV": -0.3}}, "shares_within_0.3_eV_of_the_valence_band_top_percent": {"H 1s": 47, "B 2p": 45, "N 2p": 7, "the rest": 1}, "shares_within_0.3_eV_of_the_conduction_band_bottom_percent": {"H 1s": 40, "B 2p": 5, "N 2p": 2, "the rest": 54}, "shares_of_the_highest_filled_state_percent": {"H 1s": 43, "B 2p": 40, "N 2p": 16, "the rest": 1}, "shares_of_the_lowest_empty_state_percent": {"H 1s": 30, "N 2p": 1, "B 2p": 1, "the rest": 68}}, "structure": {"cell": {"a": 7.778, "c": 7.845}, "sites": [["Li", "2b", 0, 0, 0], ["Mg", "2c", "1/3", "2/3", 0.25], ["B", "6h", 0.0567, 0.3061, 0.25], ["N", "4f", "1/3", "2/3", 0.5205], ["H", "6h", 0.0313, 0.4496, 0.25], ["H", "6h", 0.1247, 0.7674, 0.25], ["H", "12i", 0.0221, 0.7881, 0.6216], ["H", "12i", 0.227, 0.6921, 0.5698]], "relaxed_in": "r²SCAN", "starting_structure": "a calculated one from the Open Quantum Materials Database"}, "ground_state": {"method": "r²SCAN", "program": "our DFT code", "energy_above_hull_meV_per_atom": 0, "magnetic_order": "none"}, "notes_on_the_results": {"notes": ["The rest of the states lies in shells that aren't named, such as most elements' outer s, or in no orbital, as between the atoms. At the conduction-band bottom it is so large that the named shells are a poor description. Most metals' empty p shells aren't projected on, so their neighbours' counts and shares take in part of that weight.", "The remaining notes are on the crystal's structure and ground state.", "The crystal's relaxation began in space group P6_3 with 50 atoms in the primitive cell, and ended within 0.03 Å of the higher symmetry of space group P6_3/m."]}, "run_times": {"this_property": ["Our DFT code, r²SCAN single point with density of states (50 atoms, 4×4×4 k-mesh, 567-point k-mesh for the density of states): 31 s on 16 vCPUs (AMD EPYC)."]}}